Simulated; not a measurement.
{"conductor": "Pt (fcc)", "space_group": "Fm-3m (225)", "shape": "a free-standing wire along [100]", "atoms_in_the_bare_cut's_repeat": "Pt8", "nominal_diameter_nm_at_PBEsol's_lattice": 0.63, "series": ["The wires of Pt (fcc) along [100]"], "about": "The ballistic conductance counts the channels that are open along the current, with the atoms at rest. It's the most that this perfect periodic structure could pass, with ideal contacts, and isn't a resistivity: a real line conducts far less once it's longer than a mean free path, and roughness can scatter its surface's states most.", "method": "Plane-wave PAW DFT in VASP, in PBEsol, r²SCAN, RPBE and PBEsol+SOC, at 450 eV, with the datasets Pt, about 11 Å of vacuum and no dipole correction. The structure is PBEsol's, and in r²SCAN and RPBE it's scaled evenly to that method's own bulk volume, without being relaxed again. PBEsol+SOC adds spin–orbit coupling to PBEsol's converged potential, without further self-consistency. The self-consistent run, which gives the work function, has a Gaussian smearing of 0.06 eV, and k-points that span 60 Å or more. In its fixed potential we took the bands and their slopes at 65 k-points in PBEsol, on a mesh that is 4 times as fine near the Fermi level. Our own script then continued each level linearly across its cell of that mesh, found the chemical potential at 300 K, and averaged the number of open channels over the electrons' energies. The bulk's values are calculated likewise, along the same direction. The nominal diameter and cross-section are those of a cylinder that holds the conductor's atoms at the bulk's mean volume for an atom. The excess energy is at 0 K, over as much of the bulk crystal as its atoms make. 1 fΩ m² is 10⁻¹⁵ Ω m², and one quantum is 77.5 µS.", "structure_found_by": "Of the round cuts of about this diameter through the crystal, we took the one that breaks the fewest bonds for its girth, by a count of bonds and not by DFT. It keeps PBEsol's bulk lattice along its axis, in the shortest repeat. PBEsol relaxed all its atoms, both as cut and from a shaken start with no symmetry. The shaken one ended no lower, to within 5 meV, so PBEsol then relaxed the other. Longer repeats and other packings weren't searched, so it needn't be the lowest form, and a real wire might reconstruct or break up. PBEsol's relaxation has 0.1 eV of smearing, and k-points that span 40 Å or more. With those it also tried a start with parallel moments and one with mixed signs. No moment of 0.1 μB stayed that lowers the cell by 3 meV, so the final runs start with no spin. PBEsol was also searched again with its final run's settings, from parallel and mixed moments, and the lowest settled state is taken if it's over 3 meV lower, in that method alone and with no further relaxation.", "tests": "Our sums gave free electrons' exact conductance within 1% in one, two and three dimensions, but they can miscount at a node or a small gap, usually upwards, unless the mesh there is very fine. Several metals' bulk conductances are within about 1% of those that a second code, our DFT code, gave by another method, and CoSi's and CuAl2's within 3%. A finer mesh moved most tested bulks' by at most about 1%. In six wires, of Cu, Ru, Mo, NiAl, CoSi and NbAs, a cutoff of 600 eV, 5 Å more vacuum or denser k-points in the self-consistent run moved r²SCAN's conductance by at most 1.3%, its excess energy by 0.2% and its work function by 0.09 eV (2%). Two other settings matter more. ", "lab_check": "The conductance hasn't been checked against measurements. The work functions missed our check, on 24 clean faces of ten elements, in films of 1.5 nm or more, against Derry, Kern and Worth's recommended values (as arXiv:1902.07811 quotes them). On average r²SCAN's were 0.28 eV (5.9%) off, PBEsol's 0.20 eV (4.2%) and RPBE's 0.41 eV (8.7%), mostly too low, where our mark was 5%. Their changes between faces were 38 to 43% off, against a mark of 35%, though about 89% had the right sign.", "doubts": ["Some of these results are doubtful; see the notes after them."], "results": {"PBEsol": {"ballistic_conductance_along": {"[100]": {"in_quanta_of_2e2_over_h": 3.57, "per_area_of_the_cross_section_per_fOhm_m2": 0.9, "the_bulk's_per_fOhm_m2": 2.19, "over_the_bulk's": 0.412, "quanta_with_the_chemical_potential_shifted_by_eV": {"-0.2": 4.28, "-0.1": 4.6, "+0.1": 4.49, "+0.2": 4.64}, "conductivity_over_the_bulk's_if_all_states_had_one_lifetime": 0.215}}, "the_bulk's_density_of_states": 2.0, "work_function_eV": 5.26, "excess_energy_eV_per_atom": 1.55, "excess_energy_per_nominal_surface_J_m2": 2.58, "another_state_of_the_spins": {"from": "larger starting moments", "the_cell's_energy_over_the_state_above_eV": -0.002, "moments_muB": {"least": 0.05, "most": 0.1, "sum": 0.52}}}, "r²SCAN": {"lengths_scaled_by": 1.0068, "ballistic_conductance_along": {"[100]": {"in_quanta_of_2e2_over_h": 3.05, "per_area_of_the_cross_section_per_fOhm_m2": 0.76, "the_bulk's_per_fOhm_m2": 2.07, "over_the_bulk's": 0.368, "quanta_with_the_chemical_potential_shifted_by_eV": {"-0.2": 4.74, "-0.1": 4.68, "+0.1": 2.8, "+0.2": 5.36}, "conductivity_over_the_bulk's_if_all_states_had_one_lifetime": 0.205}}, "density_of_states_at_the_chemical_potential_per_eV_and_atom_of_the_conductor": 2.03, "the_bulk's_density_of_states": 1.97, "work_function_eV": 5.24, "excess_energy_eV_per_atom": 1.43, "excess_energy_per_nominal_surface_J_m2": 2.35}, "RPBE": {"lengths_scaled_by": 1.0189, "ballistic_conductance_along": {"[100]": {"in_quanta_of_2e2_over_h": 3.28, "per_area_of_the_cross_section_per_fOhm_m2": 0.798, "the_bulk's_per_fOhm_m2": 2.06, "over_the_bulk's": 0.388, "quanta_with_the_chemical_potential_shifted_by_eV": {"-0.2": 4.33, "-0.1": 4.39, "+0.1": 4.34, "+0.2": 4.85}, "conductivity_over_the_bulk's_if_all_states_had_one_lifetime": 0.212}}, "density_of_states_at_the_chemical_potential_per_eV_and_atom_of_the_conductor": 2.33, "the_bulk's_density_of_states": 2.21, "work_function_eV": 5.06, "excess_energy_eV_per_atom": 1.137, "excess_energy_per_nominal_surface_J_m2": 1.82}, "PBEsol+SOC": {"ballistic_conductance_along": {"[100]": {"in_quanta_of_2e2_over_h": 4.04, "per_area_of_the_cross_section_per_fOhm_m2": 1.02, "the_bulk's_per_fOhm_m2": 1.76, "over_the_bulk's": 0.58, "quanta_with_the_chemical_potential_shifted_by_eV": {"-0.2": 2.36, "-0.1": 3.54, "+0.1": 3.12, "+0.2": 2.89}, "conductivity_over_the_bulk's_if_all_states_had_one_lifetime": 0.235}}, "density_of_states_at_the_chemical_potential_per_eV_and_atom_of_the_conductor": 2.29, "the_bulk's_density_of_states": 1.74}}, "agreement_on_the_conductance_per_area": {"[100]": {"range_across_methods_as_percent_of_their_mean": 30, "it_is": "below the bulk's in every method"}}, "inside_the_wire": {"about": "In PBEsol. The shares of the conductance along [100] weigh each state by its projections on the atoms' spheres, which favour d orbitals.", "a_bond_joins_atoms_of_the_ideal_cut_within_A": 3.32, "percent_of_the_bulk's_bonds_lost": 44, "mean_change_in_a_bond's_length_percent": -3.5, "widest_distance_across_between_nuclei_A": 5.1, "percent_of_atoms_that_lost_a_bond": 100, "percent_of_the_conductance_on_those": 100}, "structure_in_PBEsol": {"repeat_A": [[3.9171, 0.0, 0.0]], "currents'_directions": {"[100]": [1.0, 0.0, 0.0]}, "atoms_A": [["Pt", 0.0, 3.568, 7.188], ["Pt", 1.959, 5.19, 5.872], ["Pt", 1.959, 5.19, 8.504], ["Pt", 1.959, 2.548, 8.608], ["Pt", 1.959, 2.548, 5.768], ["Pt", 0.0, 6.352, 7.188], ["Pt", 0.0, 3.902, 4.66], ["Pt", 0.0, 3.902, 9.716]]}, "notes_on_the_results": {"doubts": ["In PBEsol two starts ended in different states of the spins. ", "In r²SCAN the conductance changes by over half within 0.1 eV of the chemical potential, so a small error in the levels would move it much."]}, "run_times": ["PBEsol relaxation of a bulk crystal, in VASP, 2 runs (1 atoms): 8 to 11 s each on 16 vCPUs (AMD EPYC).", "PBEsol bands of a bulk crystal, in VASP (1 atoms): 111 s on 16 vCPUs (AMD EPYC).", "r²SCAN relaxation of a bulk crystal, in VASP, 2 runs (1 atoms): 14 to 28 s each on 16 vCPUs (AMD EPYC).", "r²SCAN bands of a bulk crystal, in VASP (1 atoms): 319 s on 16 vCPUs (AMD EPYC).", "RPBE relaxation of a bulk crystal, in VASP, 2 runs (1 atoms): 6 to 22 s each on 16 vCPUs (AMD EPYC).", "RPBE bands of a bulk crystal, in VASP (1 atoms): 39 s on 16 vCPUs (AMD EPYC).", "PBEsol bands with spin–orbit coupling of a bulk crystal, in VASP (1 atoms): 564 s on 16 vCPUs (AMD EPYC).", "PBEsol relaxation of a wire, in VASP, 3 runs (8 atoms): 61 to 108 s each on 16 vCPUs (AMD EPYC, Intel Xeon).", "PBEsol single point of a wire, in VASP, 4 runs (8 atoms): 69 to 121 s each on 16 vCPUs (AMD EPYC, Intel Xeon).", "PBEsol bands of a wire, in VASP (8 atoms): 377 s on 16 vCPUs (AMD EPYC).", "PBEsol single point of a bulk crystal, in VASP (1 atoms): 16 s on 16 vCPUs (Intel Xeon).", "r²SCAN bands of a wire, in VASP (8 atoms): 739 s on 16 vCPUs (Intel Xeon).", "r²SCAN single point of a bulk crystal, in VASP (1 atoms): 41 s on 16 vCPUs (AMD EPYC).", "RPBE bands of a wire, in VASP (8 atoms): 357 s on 16 vCPUs (AMD EPYC).", "RPBE single point of a bulk crystal, in VASP (1 atoms): 17 s on 16 vCPUs (Intel Xeon).", "PBEsol bands with spin–orbit coupling of a wire, in VASP (8 atoms): 1,096 s on 16 vCPUs (AMD EPYC)."]}